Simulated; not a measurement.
{"formula": "Sr2IrAl2", "space_group": "R-3m", "property": "Mössbauer parameters", "of": {"nucleus": "193Ir"}, "method": {"name": "r²SCAN", "program": "dft", "known_error": "These runs use the DFT code's usual PAW data, as the ground state did."}, "notes": ["The hyperfine field rests on the calculated magnetic order, leaves out its orbital and dipolar parts, which can be as large, and isn't given as a value. It has hardly been tested at this nucleus, and may be several times off.", "Spin–orbit coupling is left out, which can move the gradients at and beside Ir. In our tests it moved some heavy elements' by next to nothing, and Bi's in Bi₂Se₃ by over half.", "The gradients are those of the magnetic state, whose order, uneven filling of the orbitals or slight distortion can give a site a gradient or an asymmetry that the structure's symmetry forbids."], "caution": "The crystal's structure or ground state is in some doubt; see the notes after the results.", "structure": {"cell": {"a": 4.279, "c": 28.895}, "sites": [["Sr", "6c", 0, 0, 0.4284], ["Ir", "3a", 0, 0, 0], ["Al", "6c", 0, 0, 0.3147]], "relaxed_in": "r²SCAN", "starting_structure": "a calculated one from the Alexandria database"}, "values": {"sites": {"Ir": {"isomer_shift_mm_per_s": 0.77, "quadrupole_splitting_mm_per_s": 2.02, "Vzz_1e21_V_per_m2": 13.1, "asymmetry": 0, "Vzz_axis": "along c", "contact_hyperfine_field_T": null}}}, "ground_state": {"method": "r²SCAN", "program": "dft", "energy_above_hull_meV_per_atom": null, "magnetic_order": "ferromagnetic", "kind_of_order_is_decided_in_this_method": false}, "notes_on_the_results": {"notes": ["The parameters are for atoms at rest. Velocities are for the γ ray of 73 keV. The splitting has the sign of eQVzz, for the ground level's tabulated quadrupole moment Q of +751 mb (Stone, IAEA, INDC(NDS)-0833, 2021).", "At Ir, a coarser mesh of k-points changes the quadrupole splitting by 0.12 mm/s.", "At Ir the calculation gives a contact hyperfine field of +25.8 T, counted as positive along the crystal's net spin moment.", "The isomer shift is against Ir metal, from the density at the nucleus by a straight line that is fitted to the measured shifts of 7 sites. So few sites make the known error itself unsure, and five of them are complex ions, which we calculated in salts of our own choice.", "The remaining notes are on the crystal's structure and ground state.", "The magnetic order is undecided, since no order with opposed spins was tried. DFT often gives a metal weak moments that the real one lacks, so this one's may not be real.", "We don't give the energy above the hull, which is in doubt."]}, "run_times": {"this_property": ["r²SCAN single point with electric field gradients (5 atoms, 3,200 k-points, spin-polarised): 3.2 min on 4 vCPUs (Intel Xeon).", "r²SCAN single point with electric field gradients on a coarser k-mesh as a check, 3 runs (5 atoms, 1,350 k-points, spin-polarised): 94 s to 2.3 min each on 4 vCPUs (Intel Xeon), summing to 5.8 min.", "r²SCAN search for the lowest filling of the orbitals with electric field gradients on a coarser k-mesh as a check (5 atoms, 1,350 k-points, spin-polarised): 96 s on 4 vCPUs (Intel Xeon).", "Together these used 42 vCPU-minutes."]}}